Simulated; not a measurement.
{"formula": "NbS2Cl2", "space_group": "C2/m", "property": "relaxed structure and ground state", "method": {"name": "SCAN", "program": "VASP 6.6.1", "in_general": "The crystal is relaxed with density functional theory in VASP, a plane-wave PAW code, using SCAN, a meta-GGA functional, with spin. DFT starts from a learned potential's guess (PET-MAD or PET-OMat) where that lies near the starting structure, and from the starting structure too where the guess goes far. A few collinear magnetic orders are tried wherever a moment survives, and the relaxation keeps the starting symmetry unless such an order lowers it. All this is at 0 K, for perfectly ordered crystals, without zero-point energy, spin–orbit coupling, a Hubbard U or long-range dispersion forces. VASP gives the energies, forces and stresses, and our own optimiser moves the atoms and the cell, with the stress corrected for the finite cutoff."}, "values": {"volume_Å3_per_atom": 22.4, "density_g_per_cm3": 3.38, "formation_energy_eV_per_atom": -1.242, "band_gap_eV": 1.72, "least_direct_gap_eV": 1.72, "magnetic_order": "none"}, "structure": {"cell": {"a": 6.299, "b": 11.12, "c": 6.849, "beta": 110.97}, "sites": [["Nb", "4g", 0, 0.1289, 0], ["S", "4i", 0.1499, 0, 0.3172], ["S", "4i", 0.3422, 0, 0.1378], ["Cl", "8j", 0.2216, 0.2075, 0.7747]], "relaxed_in": "SCAN", "starting_structure": "a measured one from the Crystallography Open Database", "before_relaxation": {"space_group": "C2/m", "cell": {"a": 6.278, "b": 11.091, "c": 6.693, "beta": 111.06}, "sites": [["Nb", "4g", 0, 0.1295, 0], ["S", "4i", 0.1468, 0, 0.3242], ["S", "4i", 0.3441, 0, 0.1477], ["Cl", "8j", 0.2214, 0.2077, 0.7653]]}}, "measured": ["Measured at an unlisted temperature: a = 6.278 Å, b = 11.091 Å, c = 6.693 Å and β = 111.06° (Rijnsdorp et al., Journal of Solid State Chemistry 30, 365, 1979; COD 1522781). The relaxed volume is 3.0% larger. In the measured cell, the relaxed fractional coordinates put every atom within 0.07 Å of its measured place."], "notes_on_the_results": {"notes": ["Relaxed NbS₂Cl₂: space group C2/m, 10 atoms in the primitive cell, 22.40 Å³ per atom, 3.38 g/cm³", "Neighbours: Nb has 4 S (2 at 2.48 and 2 at 2.49 Å), 4 Cl (2 at 2.58 and 2 at 2.61 Å) and 1 Nb at 2.87 Å. S1 has 1 S at 2.01 Å and 2 Nb at 2.49 Å. S2 has 1 S at 2.01 Å and 2 Nb at 2.48 Å. Cl has 2 Nb at 2.58 and 2.61 Å (106° apart).", "The strongest bonds, judged by their lengths, form layers, and the shortest contact between those is S–S at 3.64 Å.", "Formation energy: −1.242 eV per atom, from bcc Nb (space group Im-3m), orthorhombic S₈ (space group Fddd) and Cl₂ molecules.", "Magnetism: no moments survive from a start with parallel spins.", "Band gap (SCAN): 1.72 eV, direct, at the zone-boundary point k = (0, 1, 0.5). Here k is in the reciprocal axes of the conventional cell."]}, "run_times": {"this_calculation": ["VASP, SCAN single point (10 atoms, 3×3×3 k-mesh, spin-polarised, light settings): 4.2 min on 4 vCPUs (AMD EPYC).", "The learned potential PET-OMat, finite-difference Hessian to precondition DFT's relaxation, 2 runs (10 atoms): 9 to 12 s each on 4 vCPUs.", "VASP, SCAN relaxation, 2 runs (10 atoms): 4.6 min (3×3×3 k-mesh, 9 steps) and 4.9 min (100 k-points, 5 steps) on 16 vCPUs (Intel Xeon).", "VASP, SCAN single point with band energies (10 atoms, 45 k-points, bands at 137 k-points): 4.3 min on 16 vCPUs (Intel Xeon).", "Together these used 4.0 vCPU-hours."]}}